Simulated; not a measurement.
{"formula": "Fr3VCl6·4H2O", "space_group": "Immm", "property": "magnetocrystalline anisotropy and orbital moments", "method": {"name": "r²SCAN with spin–orbit coupling, in the projected form, by second variation", "program": "dft", "known_error": "Our tests hardly cover such a crystal, and so don't give its error. r²SCAN has no unique form for spins that can tilt. On 60 random magnets with small cells, in the DFT code but with older PAW data and coarser k-meshes, the spin–orbit part in its multicollinear form, which we trust less, differed from the projected form's by a median of 21%, and had the other sign for 6. In the projected form, second variation came within 10% of self-consistent runs for 56 of the 58 of those that had both."}, "notes": ["These values belong to the calculated collinear order, which may well not be the real one, and another order would have others.", "With so heavy an element, second variation can be a third off a self-consistent result.", "The anisotropy is for 0 K, and includes the dipolar energy. We haven't tested the orbital moments against measurements.", "The remaining notes are on the crystal's structure and ground state.", "Nearly all the compounds of Fr from which the hull is built are copies of like elements' compounds, so a missing competing phase is likelier than usual.", "In our tests on five chlorides and bromides, the gap in r²SCAN with a U was up to 1.5 eV too narrow.", "r²SCAN+U can choose the wrong magnetic order, or give one to a crystal that really has none."], "caution": "Some of these results are doubtful; see the notes after them.", "values": {"anisotropy_constant_MJ_per_m3": 0.0004, "anisotropy_energy_meV_per_magnetic_atom": 0.0011, "hard_axis": "b", "direction_is_clear_of_the_known_error": false, "orbital_moments_μB": {"spins along c": {"V": -0.031}, "spins along a": {"V": -0.03}}}, "structure": {"cell": {"a": 6.093, "b": 8.5, "c": 18.152}, "sites": [["Fr", "2a", 0, 0, 0], ["Fr", "4j", 0.5, 0, 0.1861], ["V", "2c", 0.5, 0.5, 0], ["O", "8m", 0.2296, 0, 0.4217], ["H", "16o", 0.2001, 0.4061, 0.1003], ["Cl", "4h", 0, 0.2802, 0.5], ["Cl", "8l", 0, 0.2488, 0.1554]], "relaxed_in": "r²SCAN+U (U = 1 eV on V)", "starting_structure": "a guess, made by putting other elements into another crystal's structure, with its cell estimated from like compounds, by learned potentials and a fit to DFT's volumes"}, "ground_state": {"method": "r²SCAN+U", "program": "dft", "energy_above_hull_meV_per_atom": 0, "magnetic_order": "ferromagnetic", "kind_of_order_is_decided_in_this_method": false}, "notes_on_the_results": {"notes": ["These values may be far off, even in sign, since it is an insulator whose V has 2 of one spin's d orbitals, and none of the other's, over 80% full.", "Spin–orbit coupling is added to the collinear state by second variation. In r²SCAN the spin moments within atomic spheres are V 1.52 μB. This calculation leaves out the U, so its moments and gap differ from the ground state's. Without spin–orbit coupling, and on a rough k-mesh, the gap is about 1.5 eV.", "The easiest direction comes out as c. Spins along a cost 0.0011 meV per magnetic atom more, and along b, the hardest, 0.1724. The barrier between the first two is K = 0.0004 MJ/m³. K is less than semilocal functionals usually miss by in an insulator, so which direction is easier isn't settled.", "In meV per magnetic atom, the energy along a less that along c is made of +0.0031 from spin–orbit coupling in second variation and −0.0020 from the dipolar fields between the atoms (without a sample's shape). Half the change in each element's spin–orbit energy is Fr +0.0011, V +0.0019, O +0.0001, H +0.0000, Cl +0.0001. That splits what two elements cause together equally between them, and would add up to the first part if second order were exact.", "Orbital moments are means over a site's atoms, projected on orthogonalised (Löwdin) atomic orbitals, in second variation, and positive where parallel to the atom's spin.", "The dipolar part is summed over the spin density of the run without spin–orbit coupling. It leaves out each atom's field on itself, taking an atom to be all the points that lie nearest to it. With touching spheres as the atoms, it would be −0.0021 meV per magnetic atom, in place of −0.0020.", "In its projected form, r²SCAN sees the spin density only along the direction that is being tested, so a tilt of the spins away from that direction has no exchange field.", "The finest k-mesh has 256 points, with a smearing of 0.05 eV. The directions are compared by their free energies at that smearing. The PAW data and the cutoff, of 594 eV, are the defaults of the DFT code.", "The remaining notes are on the crystal's structure and ground state.", "The magnetic order is undecided, since the lowest states are too close to rank with confidence."]}, "run_times": {"this_property": ["r²SCAN single point (22 atoms, 32 k-points, spin-polarised): 24 s on 4 vCPUs (Intel Xeon).", "NumPy and SciPy, dipolar sum over the spin density: 37 s on 4 vCPUs (Intel Xeon).", "r²SCAN single point with force-theorem magnetic anisotropy, continued from the converged state, 2 runs (22 atoms, 32 k-points, spin-polarised): 68 s and 2.3 min (256-point k-mesh for the non-self-consistent bands) on 4 vCPUs (Intel Xeon).", "Together these used 18 vCPU-minutes."]}}